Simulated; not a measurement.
{"formula": "Y3PdPt2", "space_group": "Cmmm", "property": "electric field gradients and quadrupole couplings", "method": {"name": "r²SCAN", "program": "dft", "known_error": "These runs use's own PAW data, which differ from the ground state's."}, "notes": ["The gradients are for atoms at rest. Vzz is the tensor's principal value of largest size. A site's number counts its element's sites in the structure's order.", "Spin–orbit coupling is left out, which can move the gradients at and beside Pt. In our tests it moved some heavy elements' by next to nothing, and Bi's in Bi₂Se₃ by over half.", "We haven't compared a gradient at Pt with measurement, so the known error doesn't cover it."], "caution": "Some of these results are doubtful; see the notes after them.", "structure": {"cell": {"a": 4.927, "b": 14.799, "c": 3.487}, "sites": [["Y", "2a", 0, 0, 0], ["Y", "4i", 0, 0.3312, 0], ["Pd", "2c", 0.5, 0, 0.5], ["Pt", "4j", 0, 0.164, 0.5]], "relaxed_in": "r²SCAN", "starting_structure": "a calculated one from the Alexandria database"}, "values": {"sites": {"Y1": {"Vzz_1e21_V_per_m2": 2.04, "asymmetry": 0.99}, "Y2": {"Vzz_1e21_V_per_m2": 1.17, "asymmetry": 0.48}, "Pd": {"Vzz_1e21_V_per_m2": null}, "Pt": {"Vzz_1e21_V_per_m2": -1.34, "asymmetry": 0.49, "Vzz_axis": "along a"}}}, "ground_state": {"method": "r²SCAN", "program": "dft", "energy_above_hull_meV_per_atom": 59, "magnetic_order": "none"}, "notes_on_the_results": {"notes": ["In 10²¹ V/m², Vzz comes out as −0.69 (asymmetry 0.90) at Pd. That isn't given as a value, since it changes much with the k-points.", "At Pt, a coarser mesh of k-points changes the gradient by 21%.", "By Löwdin's projections in the DFT code, Pt's d orbitals hold 9.05 electrons, and dxy + dx²−y² − (dxz + dyz)/2 − dz² is 0.00, with z along the axis of Vzz. These counts move charge from anions to cations, so they compare only between sites with like neighbours, and to about 0.03 electron. A positive imbalance makes Vzz more positive, but uneven p orbitals, which aren't counted, often outweigh it.", "The gradient at Pt is what is left of large parts that cancel.", "At Y1 and Y2, a coarser mesh of k-points may change the gradient by up to a quarter, or by 0.04 × 10²¹ V/m² where it is small.", "Where the asymmetry is near 1, Vzz's sign and axis say little."]}, "run_times": {"this_property": ["r²SCAN single point with electric field gradients (6 atoms, 3,072 k-points): 3.4 min on 4 vCPUs (Intel Xeon).", "r²SCAN single point with electric field gradients on a coarser k-mesh as a check (6 atoms, 1,404 k-points): 49 s on 4 vCPUs (Intel Xeon).", "r²SCAN single point (6 atoms, 672 k-points): 24 s on 4 vCPUs (AMD EPYC).", "Together these used 19 vCPU-minutes."]}}